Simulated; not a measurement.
{"formula": "YCrO4", "space_group": "I4_1/amd", "property": "relaxed structure and ground state", "method": {"name": "PBE+D3", "program": "dft", "in_general": "The crystal is relaxed with density functional theory in a plane-wave PAW code, using PBE+D3, with spin. That is PBE, a GGA functional, with the D3(BJ) correction for dispersion forces. DFT starts from a learned potential's guess (PET-MAD or PET-OMat) where that lies near the starting structure, and from the starting structure too where the guess goes far. A few collinear magnetic orders are tried wherever a moment survives, and the relaxation keeps the starting symmetry unless such an order lowers it. All this is at 0 K, for perfectly ordered crystals, without zero-point energy, spin–orbit coupling or a Hubbard U.", "caveats": ["The ground state's runs didn't search the filling of the open d or f shell, so a state of lower energy, perhaps with a gap, may have been missed."]}, "caution": "Some of these results are doubtful; see the notes after them.", "structure": {"origin_choice": 2, "cell": {"a": 7.136, "c": 6.367}, "sites": [["Y", "4a", 0, 0.75, 0.125], ["Cr", "4b", 0, 0.25, 0.375], ["O", "16h", 0, 0.0668, 0.2025]], "relaxed_in": "PBE+D3", "starting_structure": "a measured one from the Crystallography Open Database", "before_relaxation": {"space_group": "I4_1/amd", "origin_choice": 2, "cell": {"a": 7.112, "c": 6.251}, "sites": [["Y", "4a", 0, 0.75, 0.125], ["Cr", "4b", 0, 0.25, 0.375], ["O", "16h", 0, 0.068, 0.207]]}}, "values": {"volume_Å3_per_atom": 13.51, "density_g_per_cm3": 4.2, "formation_energy_eV_per_atom": -2.691, "band_gap_eV": 0.0, "magnetic_order": "ferromagnetic", "net_spin_moment_μB_per_formula_unit": 1.0, "largest_atomic_spin_moment_μB": 0.75}, "measured": ["Measured at an unlisted temperature: a = 7.112 Å and c = 6.251 Å (Comptes Rendus Hebdomadaires des Seances de l'Academie des Sciences 259, 411, 1964; COD 1008143). The relaxed volume is 2.5% larger. In the measured cell, the relaxed fractional coordinates put every atom within 0.03 Å of its measured place."], "notes_on_the_results": {"notes": ["Relaxed YCrO₄: space group I4_1/amd, 12 atoms in the primitive cell, 13.51 Å³ per atom, 4.20 g/cm³", "Neighbours: Y has 8 O (4 at 2.31 and 4 at 2.46 Å) [distorted YO₈ triangular dodecahedron]. Cr has 4 O at 1.71 Å [CrO₄ tetrahedron, angles 100 to 114°]. O has 1 Cr at 1.71 Å and 2 Y at 2.31 and 2.46 Å. The shortest Y–Cr distance is 3.18 Å, Y–Y 3.91 Å and Cr–Cr 3.91 Å.", "Formation energy: −2.691 eV per atom, from hcp Y (space group P6_3/mmc), antiferromagnetic bcc Cr (space group Im-3m) and O₂ molecules.", "D3's coefficients for Cr aren't steady in this crystal. As its lengths go from 85% to 102%, their change moves D3's energy by 54 meV per atom, by the program s-dftd3. In our tests of HSE06+D3, crystals in which it moved by over 8 meV per atom typically came out 2% larger in volume than in r²SCAN+rVV10, and others 3% smaller. So this cell and its energy may be false.", "Magnetism: ferromagnetic, with a net moment of 1.00 μB per formula unit (μ₀M = 0.144 T). The moments within atomic spheres, whose radii are about 0.4 of each atom's shortest bond and so grow with it, are Cr 0.75 μB.", "This is the lowest state found from 18 collinear starts. On the structure relaxed from parallel spins, rougher runs with fewer k-points give the states these energies in meV per Cr, by the share of Cr–Cr pairs that are opposed: parallel, 0; 1/4 at 3.91 Å and 5/12 at 5.96 Å, +11.9; 1/4 at 3.91 Å and 7/12 at 5.96 Å, +16.2; half at 3.91 Å and half at 5.96 Å, +17.3; all at 3.91 Å and 1/3 at 5.96 Å, +33. An order that turns over less often, as with two layers up and two down, or unevenly, as with one spin in four, lies closer to parallel spins, at +11.9 meV per Cr in the rougher runs, but isn't counted as the best other state. The list leaves out further states, from +17.7 up.", "The Cr ions lie on a symmetry axis with their d level partly filled. Uniform strains that split it led to no clearly lower state, but no run started from a Jahn–Teller distortion that alternates from ion to ion. So PBE+D3 could have missed a gap that needs such a distortion, or an order of the orbitals or charges.", "Band gap (PBE+D3): none, so it is a metal. The density of states at the Fermi level, averaged over about 0.1 eV, is 0.73 per eV per atom. Its spin polarisation is 100%, in favour of the majority spin. It is a half-metal: the minority spin has a gap of 2.65 eV, with the Fermi level 2.43 eV above the gap's lower edge."], "on_the_method": {"caveats": ["D3's coefficients for Cr aren't steady in this crystal. As its lengths go from 85% to 102%, their change moves D3's energy by 54 meV per atom, by the program s-dftd3. In our tests of HSE06+D3, crystals in which it moved by over 8 meV per atom typically came out 2% larger in volume than in r²SCAN+rVV10, and others 3% smaller. So this cell and its energy may be false.", "D3's coefficients change steeply with this crystal's size, which may have given it a false cell, energy, modulus or magnetic order."]}}, "run_times": {"this_calculation": ["PBE+D3 single point, 18 runs: from 4 s (12 atoms, 5×5×5 k-mesh, light settings) to 15 s (24 atoms, 48 k-points, spin-polarised, light settings) on 4 vCPUs (AMD EPYC), summing to 2.2 min.", "PBE+D3 single point, 7 runs (spin-polarised, light settings): from 13 s (24 atoms, 64 k-points) to 33 s (48 atoms, 32 k-points) on 16 vCPUs, summing to 2.2 min.", "PBE+D3 relaxation, 3 runs (12 atoms, spin-polarised): from 8 s (256 k-points, 9 steps) to 16 s (256 k-points, 7 steps) on 16 vCPUs, summing to 34 s.", "PBE+D3 single point with band energies (12 atoms, 576 k-points, bands at 146 k-points, spin-polarised): 38 s on 16 vCPUs (Intel Xeon).", "PBE+D3 single point with band energies (12 atoms, 576 k-points, bands at 8 k-points, spin-polarised): 12 s on 4 vCPUs (AMD EPYC).", "s-dftd3, D3 dispersion energies at several volumes (12 atoms): 2 s on 4 vCPUs (AMD EPYC).", "Together these used 64 vCPU-minutes."]}}